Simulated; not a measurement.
{"formula": "Rb2Mn(SO4)F3", "space_group": "P2_1/c", "property": "altermagnetism and spin splitting", "method": {"name": "r²SCAN+U (U = 1.7 eV on Mn)", "program": "dft", "known_error": "Its classing of a given order agreed with a second analysis for all 137 antiferromagnets in our tests, and r²SCAN overstated the largest splitting by 40% in the one metal that we set against photoemission (Yang et al., arXiv:2405.12575)."}, "notes": ["These values belong to the calculated collinear order, which may well not be the real one, and another order would have others.", "In the calculated order, spins are opposed in all of the Mn1–Mn2 pairs at 3.66 Å. An element's sites are numbered as they come in the structure. The real crystal's pattern can be another.", "The remaining notes are on the crystal's structure and ground state.", "In our tests on oxides, the gap in r²SCAN with a U missed measured ones by 0.5 eV on average, and was about as often too wide as too narrow.", "r²SCAN+U can choose the wrong magnetic order, or give one to a crystal that really has none."], "caution": "Some of these results are doubtful; see the notes after them.", "values": {"is_altermagnet": true, "largest_spin_moment_within_a_sphere_μB": 3.27, "wave_type": "d", "mean_splitting_in_the_top_1_eV_of_filled_states_eV": 0.001, "mean_splitting_in_the_bottom_1_eV_of_empty_states_eV": 0.002, "largest_splitting_in_those_filled_states_eV": 0.012, "is_clearly_below_other_sorts_of_order": false, "best_other_order_less_best_altermagnet_meV_per_magnetic_atom": 0.0}, "structure": {"cell": {"a": 7.322, "b": 11.139, "c": 8.813, "beta": 92.64}, "sites": [["Rb", "4e", 0.1967, 0.19, 0.3267], ["Rb", "4e", 0.2961, 0.6897, 0.8222], ["Mn", "2a", 0, 0, 0], ["Mn", "2b", 0.5, 0, 0], ["S", "4e", 0.2502, 0.0013, 0.6957], ["O", "4e", 0.106, 0.0561, 0.788], ["O", "4e", 0.175, 0.5971, 0.103], ["O", "4e", 0.3353, 0.0953, 0.6076], ["O", "4e", 0.394, 0.5552, 0.3043], ["F", "4e", 0.0274, 0.6587, 0.455], ["F", "4e", 0.239, 0.0036, 0.1011], ["F", "4e", 0.4793, 0.1583, 0.9448]], "relaxed_in": "r²SCAN+U (U = 1.7 eV on Mn)", "starting_structure": "a measured one from the Crystallography Open Database"}, "ground_state": {"method": "r²SCAN+U", "program": "dft", "energy_above_hull_meV_per_atom": 0, "magnetic_order": "antiferromagnetic"}, "notes_on_the_results": {"notes": ["It is an altermagnet, of d-wave type. No translation or inversion takes one spin's atoms to the other's, but a twofold screw rotation does. So the two spins' bands are split, with a sign that changes across two surfaces through Γ. Of the orders that were searched, the best that isn't an altermagnet lies within 0.5 meV per Mn of it, which is too close to rank. That compares the best order of each sort on the structure and k-points of the search's rougher runs, and so leaves out what each gains by relaxing. The two oppose about the same shares of the near pairs of spins, so a list of orders by those shares may show them as one. An order that alternates from cell to cell is no altermagnet. For each of the 7 distinct ways to double the cell, the one that is most like this order was also run, with no atom moved from this order's own relaxed structure. The lowest of those, which alternates across the (010) planes, lies within 0.5 meV per Mn of it, which is too close to rank. The energy that is given for the best other order counts the lowest of the doubled cells too.", "The splittings leave out spin–orbit coupling, and are between each band and the same band of the other spin at its k-point. A mean splitting is over a mesh of 251 k-points that is skewed to keep off the planes where symmetry allows no splitting. The largest splitting found in the top 1 eV of the filled states is 0.012 eV, between −0.87 and −0.86 eV from the valence top, at a point near k = (0.27, 0.2, 0.15). Bands are paired in order of energy, which understates a splitting where they cross. Here k is in the reciprocal axes of the conventional cell."]}, "run_times": {"this_property": ["r²SCAN+U single point with band energies (44 atoms, 60 k-points, bands at 125 k-points, spin-polarised): 3.0 min on 16 vCPUs (AMD EPYC).", "r²SCAN+U single point, 8 runs (spin-polarised): from 41 s (44 atoms, 32 k-points) to 1.9 min (88 atoms, 16 k-points) on 16 vCPUs (AMD EPYC), summing to 10 min.", "Together these used 3.6 vCPU-hours."]}}